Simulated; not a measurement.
{"formula": "V2GaC", "space_group": "P6_3/mmc", "property": "vacancy", "of": {"defect": "C vacancy", "charge": 0}, "method": {"name": "r²SCAN supercell, relaxed in a fixed cell", "program": "dft", "known_error": "In 25 pure metals the vacancy's energy was 0.3 eV from the measured one on average and up to 1.1 eV off; no alloy or metallic compound was checked, and of magnetic compounds only two oxides, whose O vacancies were 0.3 and 0.9 eV too high."}, "notes": ["It is in a supercell of 96 atoms that repeats every 10.1 Å.", "In the compound the chemical potential of C is at most its element's, and wherever it is lower, the vacancy costs less by as much."], "structure": {"cell": {"a": 2.917, "c": 12.777}, "sites": [["V", "4f", "1/3", "2/3", 0.586], ["Ga", "2c", "1/3", "2/3", 0.25], ["C", "2a", 0, 0, 0]], "relaxed_in": "r²SCAN", "starting_structure": "a calculated one from the Materials Project"}, "values": {"formation_energy_with_its_atom_put_in_its_element_eV": 2.47, "the_same_with_no_atom_moved_eV": 2.53, "element_as": "graphite (space group P6_3/mmc)", "change_of_net_moment_muB": 0.0}, "ground_state": {"method": "r²SCAN", "program": "dft", "energy_above_hull_meV_per_atom": 0, "magnetic_order": "none"}, "notes_on_the_results": {"notes": ["Relaxing moves the nearest atoms: 6 V by 0.03 Å inwards on average.", "A learned potential (PET-OMat) gave DFT its first guess, and found no other low minimum by pushing the atoms around this vacancy."]}, "run_times": {"this_property": ["The learned potential PET-OMat, relaxations of a supercell with a vacancy (95 atoms, 1 defect position): 51 s on 16 vCPUs (AMD EPYC).", "r²SCAN relaxation in a fixed cell, 2 runs (3×3×3 k-mesh, 4 steps): 2.8 min (95 atoms) and 3.4 min (96 atoms) on 16 vCPUs (AMD EPYC).", "r²SCAN single point, 4 runs (95 atoms): from 49 s (3×3×3 k-mesh) to 8.1 min (3×3×3 k-mesh, spin-polarised) on 16 vCPUs, summing to 22 min.", "r²SCAN single point, 2 runs (8 atoms): 2 s (324 k-points) and 14 s (2,160 k-points) on 4 vCPUs.", "Together these used 7.8 vCPU-hours.", "Its runs, timed or not, include those on the perfect crystal, but not any shared ones behind its element's energy."]}}